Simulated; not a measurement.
{"formula": "Y3ScIr8", "space_group": "R3m", "property": "optical response and colour of a metal", "method": {"name": "r²SCAN", "program": "dft", "known_error": "In our tests on 21 metals, its reflectance near 633 nm missed the measured one by 4 percentage points in the median, but by 19 to 28 in copper, TiN and AuAl₂, and in an earlier test by 38 in VN."}, "notes": ["The spectrum is that of independent particles, without local fields or spin–orbit coupling. The free electrons' damping isn't calculated, but taken as 0.1 eV. The transitions between bands are smeared by 0.1 eV, and their lifetimes, which would smooth peaks and dips, are left out.", "A reflectance is a flat surface's at normal incidence, and the colour is that of its mirror reflection in daylight. They and ε are means over polarisations. The film is free-standing and has that mean ε, and the sunlight is AM1.5G. The sphere is far smaller than the wavelength, and a value for a range is a mean over photon energy. The dip is the lowest clear local minimum from 390 to 750 nm, and its place is only rough.", "The lowest plasmon is taken as the first energy at which ε₁ rises through zero with an ε₂ under 2, or under 5 if that zero is sharp. The strongest peak of energy loss can lie far higher. Over 8 eV ε₁ often grazes zero, so the plasmon can be many eV wide, and another zero could have counted. Its energy hasn't been tested against measurement."], "caution": "The crystal's structure or ground state is in some doubt; see the notes after the results.", "values": {"unscreened_plasma_energy_of_free_electrons_eV": 2.62, "polarisation_of_plasmon_and_onset": "none, as they are those of the mean ε", "lowest_plasmon_eV": 14.96, "interband_onset_eV": null, "reflectance_percent": {"450 nm": 70, "550 nm": 66, "633 nm": 68, "650 nm": 67}, "permittivity_at_633_nm": {"ε1": -5.8, "ε2": 48}, "dip_in_reflectance": {"wavelength_nm": 740, "reflectance_percent": 61}, "interband_ε2": {"0.5 eV": 79, "0.75 eV": 75, "1 eV": 65, "1.25 eV": 49, "1.5 eV": 40, "2 eV": 45, "3 eV": 13, "5 eV": 7.3}, "plasmonic_quality_−ε1/ε2_at_633_nm": 0.12, "colour_CIELAB": {"L*": 86, "a*": 3, "b*": -2, "C*": 3}, "sunlight_absorbed_by_an_opaque_piece_percent": 33, "daylight_through_a_10_nm_film_percent": 11, "width_of_hyperbolic_range_eV": 0.0, "absorption_of_a_small_sphere_in_water_um2_per_um3": {"400 to 700 nm": 9.5, "700 to 1350 nm": 3.1}, "mean_interband_ε2_from_800_to_2500_nm": 62}, "structure": {"cell": {"a": 5.3, "c": 25.969}, "sites": [["Y", "3a", 0, 0, 0], ["Y", "3a", 0, 0, 0.126], ["Y", "3a", 0, 0, 0.5031], ["Sc", "3a", 0, 0, 0.6273], ["Ir", "3a", 0, 0, 0.3136], ["Ir", "3a", 0, 0, 0.8138], ["Ir", "9b", 0.1664, 0.8336, 0.8981], ["Ir", "9b", 0.1672, 0.8328, 0.3962]], "relaxed_in": "r²SCAN", "starting_structure": "a calculated one from the Alexandria database"}, "ground_state": {"method": "r²SCAN", "program": "dft", "energy_above_hull_meV_per_atom": 14, "magnetic_order": "none"}, "notes_on_the_results": {"notes": ["The mean ε₁ first rises through zero at 0.31 eV, but with an ε₂ of 124 that is too damped to count as a plasmon. The lowest zero that is sharp, or has little loss, is the plasmon at 14.96 eV.", "The mean ε₂ of the transitions between bands is already over 1 at 0.3 eV, the lowest energy that is looked at, so no onset is given. A clear window, in which it stays under 1 just above the plasmon, is looked for only where the plasmon lies under 5 eV.", "The absorption of a small sphere of it in water has no strong, clear peak between 0.5 and 5 eV, but rises to 71 μm² per μm³ by 5 eV. The sphere's plasmon needs ε₁ near −3.5 and a small ε₂.", "From 1.16 eV to 1.23 eV, ε₁ is negative for one polarisation and positive for another, and that is the widest of several such stretches. But to count as hyperbolic it has to be larger in size than ε₂ in both, and no such range is 0.05 eV wide. Within that stretch it comes nearest at 1.18 eV, where ε is −0.63 + 55i across c and 0.60 + 55i along c.", "The remaining notes are on the crystal's structure and ground state.", "Spin–orbit coupling takes the ground state's density of states at the Fermi level from 0.54 to 0.69 per eV per atom. So large a change may come from a sharp peak, and is then unreliable."]}, "run_times": {"this_property": ["r²SCAN single point with independent-particle optics (12 atoms, 256 k-points, 215 bands, k·p interpolation between the k-points): 3.2 min on 4 vCPUs (Intel Xeon)."]}}